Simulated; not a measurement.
{"formula": "Ba2BiFeO6", "space_group": "Fm-3m", "property": "lattice thermal conductivity", "of": {"temperature_K": 600}, "method": {"name": "the phonons' Boltzmann equation with three-phonon, four-phonon and isotope scattering but none by spins, and wave-like tunnelling between branches, on forces from r²SCAN+U", "program": "The DFT code, phono3py 4.13 and FourPhonon 1.3, with our own scripts for the force constants", "known_error": "In our test of r²SCAN near 300 K on 7 crystals with such strongly damped phonons, it was typically a factor of 1.4 from the measured value, and mostly too low. None of those was a metal or a magnet, or held hydrogen."}, "notes": ["The crystal is taken as perfectly ordered, and any mixing of its elements on one kind of site, as in a solid solution, would usually lower the conductivity, and greatly if their masses differ widely.", "The conductivity is a mean over directions, for the perfect lattice as it is at 0 K, whether or not that survives to this temperature.", "The strongest bonds set the cubic forces' share, which says little of a loosely held atom.", "The carriers' medians are weighted by the heat that each mode carries, and that of the free path needn't be the product of the other two. These medians follow whichever modes still carry the heat, so more scattering can raise them.", "Branches are counted from the lowest at each wavevector.", "The phonons' mesh has 729 wavevectors, and a listed mode's share of the heat is that of all its equivalent wavevectors together. The modes nearest Γ also stand for the longer waves that the mesh misses, so their shares, and those of the lowest frequencies, depend on the mesh. The four-phonon rates are sampled at random, so the lifetime and share of a mode that is scattered mostly that way can be far off.", "Tunnelling between branches is in the conductivity, and is left out of the shares of the heat and of the medians.", "The heat capacity and the diffusivity too are the vibrations' alone.", "Wavevectors q are in the reciprocal axes of the conventional cell.", "The vibrations are calculated without spin–orbit coupling, which can shift them with such heavy atoms.", "The remaining notes are on the crystal's structure and ground state.", "In our tests on oxides, the gap in r²SCAN with a U missed measured ones by 0.5 eV on average, and was about as often too wide as too narrow.", "r²SCAN+U can choose the wrong magnetic order, or give one to a crystal that really has none."], "caution": "Some of these results are doubtful; see the notes after them.", "values": {"conductivity_W_per_m_K": 2.7, "isotopically_pure_conductivity_W_per_m_K": 2.7, "conductivity_in_100_nm_grains_W_per_m_K": 2.3, "frequency_below_which_heat_is_carried_in_100_nm_grains_cm-1": {"50%": 85, "90%": 300}, "percent_of_heat_by_the_lowest_three_branches_in_100_nm_grains": 53, "lattice_thermal_diffusivity_mm2_per_s": 0.95, "isochoric_heat_capacity_MJ_per_m3_K": 2.81, "heat_carriers": {"median_free_path_nm": 6.6, "median_speed_km_per_s": 3.0, "median_lifetime_ps": 2.8, "percent_of_heat_capacity_that_carries_half_the_heat": 1.3}, "frequency_below_which_heat_is_carried_cm-1": {"50%": 76, "90%": 284}, "percent_of_heat_by_frequency_cm-1": {"0 to 50": 37, "50 to 100": 24, "100 to 150": 11, "150 to 200": 10, "200 to 250": 4, "250 to 300": 6, "300 to 350": 3, "350 to 400": 2, "over 400": 3}, "percent_of_heat_by_branch": {"1": 16, "2": 19, "3": 25, "4": 1, "5": 1, "6": 1, "7 to 30": 38}, "modes_that_carry_the_most_heat": [{"branch": 3, "at": "q = (1/9, 1/9, 1/9)", "equivalent_wavevectors": 8, "frequency_cm-1": 46, "speed_km_per_s": 5.7, "lifetime_ps": 13, "percent_of_heat": 11.1}, {"branch": 3, "at": "q = (1/3, 1/9, 1/9)", "equivalent_wavevectors": 24, "frequency_cm-1": 81, "speed_km_per_s": 4.5, "lifetime_ps": 3.3, "percent_of_heat": 3.8}, {"branch": 3, "at": "q = (2/9, 2/9, 0)", "equivalent_wavevectors": 12, "frequency_cm-1": 71, "speed_km_per_s": 4.9, "lifetime_ps": 5.0, "percent_of_heat": 3.7}, {"branch": 2, "at": "q = (2/9, 0, 0)", "equivalent_wavevectors": 6, "frequency_cm-1": 30, "speed_km_per_s": 3.2, "lifetime_ps": 18, "percent_of_heat": 3.6}, {"branch": 1, "at": "q = (2/9, 0, 0)", "equivalent_wavevectors": 6, "frequency_cm-1": 30, "speed_km_per_s": 3.2, "lifetime_ps": 18, "percent_of_heat": 3.6}, {"branch": 3, "at": "q = (2/9, 0, 0)", "equivalent_wavevectors": 6, "frequency_cm-1": 50, "speed_km_per_s": 5.3, "lifetime_ps": 6.8, "percent_of_heat": 3.5}, {"branch": 2, "at": "q = (2/9, 2/9, 0)", "equivalent_wavevectors": 12, "frequency_cm-1": 43, "speed_km_per_s": 3.1, "lifetime_ps": 9.4, "percent_of_heat": 2.8}, {"branch": 2, "at": "q = (1/3, 1/9, 1/9)", "equivalent_wavevectors": 24, "frequency_cm-1": 48, "speed_km_per_s": 2.8, "lifetime_ps": 6.1, "percent_of_heat": 2.8}], "heat_capacity_weighted_anharmonic_linewidth_percent_of_frequency": 7.1, "cubic_forces_at_classical_thermal_displacements_percent_of_harmonic": 26, "four_phonon_percent_of_heat_carrying_phonons_scattering": 16, "tunnelling_percent_of_conductivity": 17}, "structure": {"cell": {"a": 8.266}, "sites": [["Ba", "8c", 0.25, 0.25, 0.25], ["Bi", "4a", 0, 0, 0], ["Fe", "4b", 0.5, 0.5, 0.5], ["O", "24e", 0.2554, 0, 0]], "relaxed_in": "r²SCAN+U (U = 2.5 eV on Fe)", "starting_structure": "a calculated one from the Alexandria database"}, "ground_state": {"method": "r²SCAN+U", "program": "dft", "energy_above_hull_meV_per_atom": 0, "magnetic_order": "antiferromagnetic"}, "notes_on_the_results": {"notes": ["The force constants were fitted to the forces in 26 randomly displaced supercells, without the long-range forces of Born charges, which couldn't be calculated.", "The forces are those of the antiferromagnetic state that was calculated, at 0 K. Its spins or orbitals then have less symmetry than the crystal, so the fit averages the force constants over their domains, and misses the harmonic forces by 2.6%. Heat that the spins carry is left out, and so is their scattering of phonons. That scattering would lower the lattice's part, above all where the spins are disordered. In our test at 300 K, MnF₂, MnO and MnTe, and NiO and Fe₂O₃ with a U, came out at 0.7 to 1.4 times their measured conductivities, but Cr₂O₃ at 3.4 times.", "The conductivity would be 19% higher without four-phonon scattering, and 1% lower in the relaxation-time approximation.", "Our own correction for the longest sound waves, which phono3py's mesh samples poorly, gives 11% of the conductivity.", "The grains' walls are taken to scatter every phonon. The conductivity in grains includes 0.46 W/(m K) of tunnelling, which was calculated again with the walls' scattering added to the modes' widths.", "Tunnelling isn't calculated again for the mean values without four-phonon scattering and with one isotope of each element, but is held at 0.46 W/(m K).", "By the fitted force constants, the lowest optical mode at Γ is 80 cm⁻¹, with 100% of its kinetic energy on O; and the lowest mode of the waves that double the cell, at L, is 80 cm⁻¹, moving the atoms mostly across the wavevector, with 63% of its kinetic energy on Ba and 29% on Bi. A mode can be low because its atoms are heavy, so these shares needn't show which atom is held most loosely.", "At 600 K its phonons are strongly damped. Heat then also shifts their frequencies, which is left out, and can change the value by a third or more.", "A separate calculation of its harmonic spectrum, by frozen waves, found no imaginary mode at its own wavevectors.", "The remaining notes are on the crystal's structure and ground state.", "In its magnetic order, a distortion strains the crystal by up to 0.2%, which is averaged out in the structure that is given."]}, "run_times": {"this_property": ["Drawing of randomly displaced supercells: 1 s on 4 vCPUs (Intel Xeon).", "r²SCAN+U single point, 30 runs (spin-polarised): from 61 s (80 atoms, 15 k-points) to 4.4 min (100 atoms, 36 k-points) on 16 vCPUs (AMD EPYC), summing to 62 min.", "PBEsol+U single point, 4 runs (20 atoms, 36 k-points, spin-polarised): from 10 s (light settings) to 15 s on 4 vCPUs (AMD EPYC), summing to 46 s.", "PBEsol+U single point (20 atoms, 300 k-points, spin-polarised): 12 s on 16 vCPUs (AMD EPYC).", "PBEsol+U search for the lowest filling of the orbitals, 2 runs (20 atoms, 8 k-points, spin-polarised, light settings): 6 s each on 4 vCPUs (AMD EPYC).", "PBEsol+U relaxation (20 atoms, 150 k-points, spin-polarised, 5 steps): 22 s on 16 vCPUs (AMD EPYC).", "PBEsol+U single point with band energies, 4 runs (20 atoms, 300 k-points, spin-polarised): from 13 s (bands at 10 k-points) to 32 s (bands at 271 k-points) on 16 vCPUs (AMD EPYC), summing to 87 s.", "phono3py and FourPhonon, phonon Boltzmann transport with three-phonon scattering and randomly sampled four-phonon processes, after a fit of force constants to given forces (10 atoms, 729 three-phonon q-points): 43 s on 16 vCPUs (Intel Xeon).", "Together these used 17 vCPU-hours."]}}